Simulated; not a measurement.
{"step": "Ir(EtCp)(CO)2* → Ir(cyclo[C(CHCH3)CHCHCHCH])(CO)2* + H*", "covered_by": "CO*, 9 in the cell, or 5.6 a nm²", "abbreviations": {"EtCp": "ethylcyclopentadienyl, C7H9"}, "face": "Ir(111)", "about": "Part of a network of reactions for the thermal atomic layer deposition of Ir on itself. The slab was cut from the crystal at rev-vdW-DF2's lattice (a = 3.859 Å), and is 11.1 Å thick, with its lowest 67% of atoms held. In rev-vdW-DF2's tests of this slab with Cl, CO and an adatom, a finer k-mesh than the energies' moved an energy of adsorption by up to 0.02 eV (1.0%), a wider cell (where the site was the same) by 0.05 eV (2.3%), and more held layers by 0.06 eV (2.9%), where the percentages are of those energies' mean size.", "method": "Plane-wave PAW DFT in our DFT code. rev-vdW-DF2 made the structures and vibrations, from starts that learned potentials proposed, and r²SCAN+rVV10, optB88-vdW and RPBE are single points on those structures. optB88-vdW is close kin to rev-vdW-DF2, so their agreement shows little. RPBE has no dispersion, so it binds large fragments too weakly, to the slab and to each other. A star marks what is adsorbed. Energies are electronic, with no zero-point energy unless they say so. PET-MAD ran with D3 dispersion. The slab is Ir150, with its lowest 100 atoms held, in a cell of 1.61 nm² by 30 Å, with a dipole correction. Its k-mesh is 2×2 shifted for structures and 3×3 shifted for energies, which are extrapolated from a Gaussian smearing of 0.2 eV. Each energy had a search for lower electronic states. rev-vdW-DF2's also tested for a magnet, and the other methods have spin only where it found one. In a bond or a structure the slab's atoms are marked (s) and the layer's (l), and z is from the slab's highest atom under the layer alone. Atoms count as bonded within 1.22 times the sum of their covalent radii plus 0.1 Å, and hollows of different stacking aren't told apart. Wavenumbers are with the slab held still, so by the reduced mass the stretch of a bond to one of its atoms is too low, by up to about half where that atom is much the lighter. The layer is held still too, so the stretch of a heavy atom's bond to one of its light atoms can be several times too low. The layer's copies are spectators, and whatever the equation names is added to them. Every structure has that same count, which stay whole on the slab but are arranged anew, and its energy is taken against the layer alone, as its own search arranged it, which needn't be the lowest way. What is added can squeeze the spectators into the rest of a small cell, which can cost more than on a wide face at this coverage. Only a metal atom that is added, bare or in a complex, may bond to spectators, and not if one of its ligands is their like. Any other bond to one counts as another species, and so as another step. Whether such a layer would form, or last at a process's temperature, isn't tested here. Each reactant and product is at its lowest found, in a cell of its own with the whole layer. But Ir(EtCp)(CO)2* was sought by landing the free molecule, so a lower form may lie behind a barrier. A path may pass through such a form, and the values still count from the given one.", "the_layer_alone_in_rev-vdW-DF2": {"copies_by_their_bonds": {"C to 1 Ir": 9}}, "search": "The learned potential PET-MAD began 18 scans and 40 guesses with the bonds half made, tried tops in 64 further arrangements of the spectators, and refined the lowest. DFT tried 3 of its lowest paths, and a lower one may exist. Moves between sites, of the spectators too, are taken to be faster than the step.", "known_errors": ["Against 15 barriers of small molecules on Ru, Rh, Ir and NiAl, derived from measurements (three are those of functionals that match molecular beams, one of them RPBE), the mean absolute error was 0.41 eV (46% of the mean size) in rev-vdW-DF2, 0.50 (55%) in r²SCAN+rVV10, 0.35 (39%) in optB88-vdW and 0.16 (18%) in RPBE. On average rev-vdW-DF2 put the 7 from the gas 0.56 eV (77%) too low, the 5 splittings on the surface 0.29 eV (31%) too low and the 3 recombinations 0.28 eV (22%) too high. In rev-vdW-DF2, 29 differences between them of over 0.2 eV (0.87 on average) were 58% off, and 86% had the right sign. So rev-vdW-DF2 missed our pass mark (0.2 eV and 25%, with differences under 50% off and 85% right in sign). RPBE met it. Trends between faces are barely tested. No measured case had a halogen, a precursor or a large ligand, or was on Mo or a silicide.", "In all 26 whole reactions that were checked against tabulated enthalpies (of metal halides, carbonyls and RuO₄), all four methods put the way from the gaseous precursor to the film too far uphill, by a mean 1.6 to 1.9 eV a molecule (47% to 57% of the mean size). Their spread doesn't show this error, and how it's shared among the steps is unknown.", "That check is of clean faces. Among spectators only two values were checked, water's binding among O on Ru and CO's barrier to burning among O on Rh (with 0.44 of a layer, against the measured 0.5), and the mean absolute error was 0.18 eV (20% of the mean size) in rev-vdW-DF2, 0.33 (37%) in r²SCAN+rVV10, 0.18 (21%) in optB88-vdW and 0.27 (30%) in RPBE. These are too few for a pass.", "A lower arrangement may exist. A fragment that is no step's reactant has seldom had such a start.", "Of 161 random states and tops on covered faces, a search twice as long from another seed found one lower by over 0.1 eV for 29 (18%), by 1.12 eV at most, and only a higher one for 25. It found one for 1 of the 2 that had none.", "In 14 random cases with no spin in the narrower cells, VASP's r²SCAN+rVV10 gave the saddles' heights over their two ends within 0.008 eV of this program's on average (1.0% of their mean size), and 0.04 eV at worst."], "outcome": "The top is a saddle that was converged on DFT's forces, with a negative curvature along its mode. DFT relaxations from its two sides gave the structures before and after it. Those could stop at 0.05 eV/Å, so either may be a shelf and no true minimum.", "top_above_the_reactants_eV": {"covered": {"rev-vdW-DF2": 0.73, "r²SCAN+rVV10": 0.7, "optB88-vdW": 0.84}, "clean": {"rev-vdW-DF2": 0.57, "r²SCAN+rVV10": 0.61, "optB88-vdW": 0.59, "RPBE": 0.62}}, "top_above_the_free_molecule_eV": {"covered": {"rev-vdW-DF2": -1.92, "r²SCAN+rVV10": -2.53, "optB88-vdW": -1.87, "RPBE": 1.76, "range": "4.29 eV, 212% of their mean size (0.66 eV without RPBE)", "signs": "differ, but only by RPBE's"}, "clean": {"rev-vdW-DF2": -3.07, "r²SCAN+rVV10": -3.6, "optB88-vdW": -2.99, "RPBE": -0.47}}, "rise_of_the_top_from_the_clean_face_eV": {"rev-vdW-DF2": 1.14, "r²SCAN+rVV10": 1.07, "optB88-vdW": 1.12, "RPBE": 2.23, "range": "1.16 eV, 83% of their mean size (0.07 eV without RPBE)", "signs": "agree"}, "rates": {"about": "By transition-state theory, at kT/h over the highest in free energy of the top and the two sides, with no tunnelling, diffusion or count of equivalent paths. Where two fragments meet, a constant is per site, and is to be multiplied by both coverages. The adsorbate's atoms vibrate harmonically on a rigid slab, with imaginary modes and those under 50 cm⁻¹ raised to that, which understates the entropy of what is loosely bound. They leave out the layer's own vibrations and the entropy of its arrangements. The products apart have no energy here, so no rise to them is counted.", "°C": [200, 300, 400], "forward": {"rev-vdW-DF2_zero_point_change_to_the_top_eV": -0.22, "rev-vdW-DF2_prefactor_over_the_top_at_300_°C_per_s": "1.7e+12", "log10_rate_constant_per_s": {"rev-vdW-DF2": [6.8, 7.8, 8.5], "r²SCAN+rVV10": [7.1, 8.1, 8.7], "optB88-vdW": [5.6, 6.8, 7.6], "RPBE": [-1.1, 1.2, 2.9], "range": [8.2, 6.9, 5.8], "range_without_RPBE": [1.5, 1.3, 1.1]}}, "from_the_gas": {"about": "Of an ideal gas that is trapped at every collision, and then either leaves or takes this step, on 15 sites a nm². It assumes a free way to where the path begins, which may be a ready hole in the layer, so the real chance may be orders of magnitude lower.", "collisions_per_site_and_s_at_10_Pa": [4400.0, 4000.0, 3700.0], "log10_chance_per_collision_if_the_way_in_is_free": {"rev-vdW-DF2": [0.0, 0.0, 0.0], "r²SCAN+rVV10": [0.0, 0.0, 0.0], "optB88-vdW": [0.0, 0.0, 0.0], "RPBE": [-24.4, -21.3, -19.1], "range": [24.4, 21.3, 19.1], "range_without_RPBE": [0.0, 0.0, 0.0]}}}, "in_rev-vdW-DF2": {"apart": {"Ir(EtCp)(CO)2*": "Ir to 3 Ir; C to 1 Ir (×2)", "H*": "H to 1 Ir"}, "along_the_path": {"before": {"eV_against_the_top_on_the_structures_mesh": -0.68, "parting_C6–H8_Å": 1.11, "bonded": "Ir to 3 Ir; C to 1 Ir (×5)"}, "top": {"eV_against_the_top_on_the_structures_mesh": 0.0, "parting_C6–H8_Å": 1.62, "bonded": "Ir to 3 Ir; H to 1 Ir; C to 1 Ir (×4)"}, "after": {"eV_against_the_top_on_the_structures_mesh": -0.22, "parting_C6–H8_Å": 2.5, "bonded": "Ir to 3 Ir; H to 1 Ir; C to 1 Ir (×4)"}}, "at_the_top": {"bonds_to_the_slab_Å": {"Ir1–Ir(s)": [2.59, 2.64, 2.8], "H8–Ir(s)": [1.72], "C10–Ir(s)": [2.18], "C12–Ir(s)": [2.2], "C14–Ir(s)": [2.17], "C20–Ir(s)": [1.97]}, "own_bonds_Å": {"C2–C6": 1.5, "C6–C9": 1.4, "C9–C10": 1.46, "C10–C12": 1.5, "C12–C14": 1.51, "Ir1–C16": 2.14, "C9–C16": 1.49, "C14–C16": 1.52, "Ir1–C18": 1.87, "C18–O19": 1.16, "Ir1–C20": 2.09, "C20–O21": 1.18}, "bader_charge_e": -0.05, "bader_charges_e": {"Ir1": 0.4, "C2": 0.03, "C6": -0.04, "C9": -0.01, "C10": -0.1, "C12": -0.09, "C14": -0.09, "C16": -0.12, "C18": 0.95, "O19": -1.08, "C20": 0.82, "O21": -1.08}, "work_function_eV": {"the_layer_alone": 6.1, "with_it": 5.65}, "wavenumbers_cm-1": "608i 55 63 74 88 103 110 142 156 169 194 215 231 269 314 384 398 412 437 451 456 465 485 494 531 562 622 644 713 724 832 846 875 892 925 946 965 984 987 999 1030 1056 1140 1152 1196 1215 1243 1266 1324 1363 1411 1424 1501 1797 1995 2915 2931 2960 2973 3018 3029 3059 3074", "to_the_nearest_spectators_Å": ["H7–O(l) 2.37", "H15–C(l) 2.42", "H13–O(l) 2.45"], "structure_Å": "Ir1 0.00 0.00 1.94; C2 -1.70 2.34 3.69; H3 -1.11 1.55 4.19; H4 -2.40 1.83 3.01; H5 -2.30 2.85 4.45; C6 -0.81 3.30 2.96; H7 -1.00 4.37 3.12; H8 -1.45 3.49 1.48; C9 0.48 2.97 2.54; C10 1.40 3.92 1.93; H11 1.31 4.97 2.23; C12 2.76 3.30 1.84; H13 3.52 3.72 2.52; C14 2.49 1.82 1.96; H15 3.31 1.25 2.39; C16 1.15 1.65 2.67; H17 1.32 1.43 3.75; C18 0.43 -0.96 3.48; O19 0.67 -1.51 4.48; C20 -1.94 -0.78 1.96; O21 -2.69 -0.92 2.86; Ir(s) -1.76 -0.98 0.01; Ir(s) 0.97 -0.99 -0.25; Ir(s) -0.40 1.41 -0.25; Ir(s) -1.73 3.70 -0.21; Ir(s) 0.95 3.78 -0.21; Ir(s) 3.61 3.71 -0.14; Ir(s) 2.34 1.37 -0.16; O(l) -2.49 6.20 2.91; C(l) 4.15 -0.94 1.78; O(l) 5.92 3.39 2.88"}}, "notes": ["Ir(EtCp)(CO)2* is bound differently on the clean face (Ir to 3 Ir; C to 1 Ir (×5)), so the two faces' values are of unlike states.", "In RPBE the reactant lies above the free molecule at this structure, so barriers and rates from that state mean little there."], "doubts": ["The barrier to getting through the layer from the gas has no estimate here, and may be what limits this step.", "Some of these results are doubtful; see the notes after them."], "notes_on_the_results": {"doubts": ["Ir(EtCp)(CO)2* on the clean face has a ring that lies on the slab, and holds its Ir by only one carbon, so it's well on the way to splitting."]}, "run_times": ["a search for a fragment's layers with the learned potential PET-MAD (212 atoms): 5,103 s on 16 vCPUs (AMD EPYC).", "anneals by molecular dynamics, and relaxations with a learned potential, and not DFT (168 atoms): 141 s on one shared H100.", "relaxations with a learned potential, and not DFT (168 atoms): 1 s on one shared H100.", "rev-vdW-DF2 relaxation of a slab in our DFT code, 4 runs (168 atoms): 200 to 463 s each on 16 vCPUs (AMD EPYC, Intel Xeon).", "a run of our DFT code that needed more memory, 3 runs (168 to 189 atoms): 280 to 694 s each on 16 vCPUs (AMD EPYC, Intel Xeon).", "rev-vdW-DF2 single point on a slab in our DFT code, with a search for lower electronic states, 3 runs (168 to 189 atoms): 722 to 1,028 s each on 32 vCPUs (AMD EPYC, Intel Xeon).", "a search for a fragment's poses with the learned potential PET-MAD (171 atoms): 3,372 s on 16 vCPUs (AMD EPYC).", "a search for a step's saddles with the learned potential PET-MAD, 2 runs (171 to 189 atoms): 1,577 to 3,005 s each on 16 vCPUs (AMD EPYC).", "a search for a fragment's poses among spectators with the learned potential PET-MAD (189 atoms): 3,849 s on 16 vCPUs (Intel Xeon).", "rev-vdW-DF2 search for a saddle and its ends in our DFT code, with the learned potential PET-MAD choosing the steps (189 atoms): 2,993 s on 16 vCPUs (AMD EPYC).", "r²SCAN+rVV10 single point on a slab in our DFT code, with a search for lower electronic states, 2 runs (168 to 189 atoms): 980 to 2,361 s each on 16 vCPUs (Intel Xeon).", "optB88-vdW single point on a slab in our DFT code, with a search for lower electronic states, 2 runs (168 to 189 atoms): 270 to 517 s each on 16 vCPUs (AMD EPYC, Intel Xeon).", "RPBE single point on a slab in our DFT code, with a search for lower electronic states, 2 runs (168 to 189 atoms): 236 to 359 s each on 16 vCPUs (AMD EPYC, Intel Xeon).", "rev-vdW-DF2 single point on a slab in our DFT code, with a search for lower electronic states (168 atoms): 275 s on 16 vCPUs (Intel Xeon).", "rev-vdW-DF2 force constants of an adsorbate by finite differences in our DFT code, 4 runs (189 atoms): 2,019 to 3,053 s each on 16 vCPUs (AMD EPYC, Intel Xeon)."]}